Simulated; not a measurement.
{"formula": "MnTaNbO6", "space_group": "P2_12_12", "property": "refractive index and optical absorption", "method": {"name": "r²SCAN+U by independent particles, moved to HSE06's gap, without excitons, local fields, phonons or spin–orbit coupling", "program": "dft", "known_error": "We have no test on magnets, and in our tests on 54 other crystals with direct gaps over 1.2 eV, it missed the refractive index measured below the gap by 3% on average."}, "notes": ["In a magnet one shift for all transitions is crude, and those within an ion's own shell, which colour many such crystals, are missing.", "The onsets share the error of HSE06's gap. In our tests on 44 magnetic insulators of 3d metals, HSE06 missed the measured gap, mostly an edge of absorption, by 0.7 eV on average, and was usually too wide.", "Coordinates of k are in the reciprocal axes of the conventional cell.", "The remaining notes are on the crystal's structure and ground state.", "In our tests on oxides of divalent Mn or Ni, the gap in r²SCAN with a U was mostly too narrow, by up to 1.8 eV.", "r²SCAN+U can choose the wrong magnetic order, or give one to a crystal that really has none."], "structure": {"cell": {"a": 5.086, "b": 14.456, "c": 5.786}, "sites": [["Mn", "2a", 0, 0, 0.069], ["Mn", "2b", 0, 0.5, 0.5806], ["Ta", "4c", 0.0115, 0.3368, 0.0742], ["Nb", "4c", 0.0118, 0.1612, 0.5677], ["O", "4c", 0.1548, 0.4178, 0.8695], ["O", "4c", 0.1542, 0.0815, 0.3647], ["O", "4c", 0.1587, 0.7436, 0.3774], ["O", "4c", 0.1647, 0.7549, 0.8788], ["O", "4c", 0.1903, 0.4008, 0.351], ["O", "4c", 0.19, 0.0991, 0.8469]], "relaxed_in": "r²SCAN+U (U = 1.7 eV on Mn)", "starting_structure": "a calculated one from the Materials Project"}, "values": {"refractive_index_at_long_wavelengths": 2.19, "electronic_permittivity": 4.81, "refractive_index_at_589_nm": 2.27, "refractive_index_at_589_nm_by_polarisation": {"along a": 2.28, "along b": 2.3, "along c": 2.22}, "birefringence_at_long_wavelengths": 0.069, "birefringence_at_589_nm": 0.082, "abbe_number": 21, "onset_of_direct_absorption_at_1_per_μm_eV": 3.72, "onset_above_band_gap_eV": 0.06, "onset_of_direct_absorption_at_10_per_μm_eV": 3.81, "direct_absorption_at_589_nm_per_μm": 0, "efficiency_of_an_ideal_solar_cell_0.5_μm_thick_by_direct_absorption_percent": 0.5}, "ground_state": {"method": "r²SCAN+U", "program": "dft", "energy_above_hull_meV_per_atom": 0, "magnetic_order": "ferrimagnetic"}, "notes_on_the_results": {"notes": ["Every transition is moved up by 0.93 eV, which makes the least direct gap 3.71 eV, as in HSE06. The band gap in HSE06 is 3.66 eV, and without a phonon or the flip of a spin nothing is absorbed between the two.", "The transition across r²SCAN+U's least direct gap, at a point near k = (0.39, 0, 0), is weak: its Kane energy 2|p|²/m is 0.13 eV, as a mean over polarisations (0.03 along a, 0.18 along b and 0.17 along c). That is summed over the 2 transitions within about 0.03 eV of the lowest. The first transition at that point whose mean Kane energy is 1 eV or more lies 1.94 eV higher. But absorption is strong just above that gap, so the transition across the least direct gap doesn't describe the edge.", "The polarisations' onsets lie close together: their spread, from where one reaches 1 per μm to where all do, is 0.02 eV.", "Up to 11 eV, the mean ε₂, smoothed by 0.1 eV, has a peak of 6.2 at 7.1 eV.", "The remaining notes are on the crystal's structure and ground state.", "Its opposed Mn moments are equal, as in an antiferromagnet, and it counts as ferrimagnetic only because no symmetry relates their sites."]}, "run_times": {"this_property": ["HSE06 single point with band energies (36 atoms, 18 k-points, bands at 7 k-points, spin-polarised): 2.0 min on 16 vCPUs (AMD EPYC).", "r²SCAN+U single point with independent-particle optics (36 atoms, 100 k-points, 50-point k-mesh for the optics, 311 bands, k·p interpolation between the k-points, spin-polarised): 2.3 min on 16 vCPUs (AMD EPYC).", "r²SCAN+U single point with independent-particle optics (36 atoms, 100 k-points, 1 k-point for the optics, 114 empty bands, spin-polarised): 2.2 min on 16 vCPUs (AMD EPYC).", "Together these used 1.7 vCPU-hours."]}}